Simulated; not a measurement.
{"formula": "MgAl2C2", "space_group": "P-3m1", "property": "point defect", "of": {"defect": "interstitial Al"}, "method": {"name": "HSE06 supercell at one k-point, with the atoms held where r²SCAN left them after a search in PBEsol, and corrected for its size", "program": "VASP 6.6.1, with our DFT code for the band gap and the permittivities, and pydefect 0.10.1 for the correction", "known_error": "This sort of defect wasn't checked systematically, but donors' levels deeper than 0.1 eV were 0.3 eV from measured ones on average, and anion vacancies' 0.5 eV."}, "notes": ["Charges from +3 to +1 were calculated, in a supercell of 90 atoms whose images lie 10.1 Å apart. There, at one mean-value k-point, away from Γ, VASP relaxed nine defect structures with PBEsol, and then, with r²SCAN, the best at each charge that the defect held. A relaxation stops, often at its first step in the second functional, once it is predicted to gain under 4 meV more in the first or 8 meV in the second, and that gain is counted. One that runs out of steps may have up to 50 meV left. The size correction (after Kumagai and Oba) uses a static permittivity of 15 to 30 by axis.", "Each charge's spin was chosen at a k-point that splits degenerate levels, and in PBEsol unless another came close there, so a higher one may be the true one. Only its likeliest places were calculated, so a lower one may have been missed. Only the nearest neighbours are listed, so longer bonds may be left out.", "The remaining notes are on the crystal's structure and ground state.", "The gap in r²SCAN is typically 20 to 30% too narrow, by our tests."], "caution": "Some of these results are doubtful; see the notes after them.", "values": {"host_band_gap_eV": 2.49, "stable_charges": [3, 2, 1, 0], "further_charges_may_be_stable": true, "transition_levels": [{"charges": "+3/+2", "above_valence_band_eV": 1.32, "below_conduction_band_eV": 1.17}, {"charges": "+2/+1", "above_valence_band_eV": 1.84, "below_conduction_band_eV": 0.65}, {"charges": "+1/0", "above_valence_band_eV": 2.48, "below_conduction_band_eV": 0.01, "kind": "shallow donor"}]}, "structure": {"cell": {"a": 3.373, "c": 5.785}, "sites": [["Mg", "1a", 0, 0, 0], ["Al", "2d", "1/3", "2/3", 0.3506], ["C", "2d", "1/3", "2/3", 0.7296]], "relaxed_in": "r²SCAN", "starting_structure": "a measured one from the Crystallography Open Database"}, "ground_state": {"method": "r²SCAN", "program": "our DFT code", "energy_above_hull_meV_per_atom": 0, "magnetic_order": "none"}, "notes_on_the_results": {"notes": ["VASP then ran HSE06 on three of the defect's structures and on the perfect cell, with the atoms held. Those are the states that were stable in r²SCAN or might become so, and the hybrid hasn't tested any other charge. The valence-band top is the perfect cell's highest level, moved by r²SCAN's step from its k-point to the true top, and the gap of 2.5 eV is HSE06's by our DFT code.", "As the Fermi level rises through the gap, the defect's charge goes from +3 to +2, then +1, then 0. (+3/+2) lies 1.32 eV above the valence-band top and 1.17 eV below the conduction-band bottom. (+2/+1) lies 1.84 eV above the valence-band top and 0.65 eV below the conduction-band bottom. (+1/0) is shallow: no supercell had that charge, and a hydrogen-like model with a calculated band mass of 0.37 free-electron masses binds it by roughly 0.014 eV. No negative state was found to be stable in the gap.", "Counting from the valence-band top, the study from r²SCAN's energies, in the same gap, has (+3/+2) at 1.28 eV; (+2/+1) at 1.96 eV; (+1/0) shallow, about 0.014 eV from the conduction-band bottom by a hydrogen-like model.", "At a charge of +3, it has 4 C at 1.89 to 2.17 Å and 1 Al at 2.16 Å. At a charge of +2, with one unpaired electron and 57% of the atoms' spin on one Al and one Mg, it has 3 C at 1.98 to 2.08 Å, 1 Al at 2.30 Å and 1 Mg at 2.32 Å, and one Mg atom has moved 1.2 Å away from it. At a charge of +1, it has 3 C at 2.04 to 2.12 Å, 1 Mg at 2.28 Å and 1 Al at 2.32 Å, and one Mg atom has moved 1.2 Å away from it.", "No run was made at a charge of 0, so a deeper state there isn't ruled out. No run was made at a negative charge, since the search stops where PBEsol shows no level of the defect's own for more electrons, so such a state isn't ruled out. No search was made for a distortion that traps its electron on the host's atoms, and one so light is taken to stay free.", "A shallow level's depth isn't the hybrid's own, since the model takes its mass and permittivity from the study in r²SCAN. HSE06 often makes so wide a gap too narrow, by a few tenths of an eV or, in the widest, by over 2 eV, so levels may lie further from one edge or both than is given, and one just inside the true gap may be missed."]}, "run_times": {"this_property": ["Our DFT code, r²SCAN single point (5 atoms, 196 k-points): 5 s on 4 vCPUs (AMD EPYC).", "Our DFT code, HSE06 single point with band energies (5 atoms, 196 k-points, bands at 3 k-points): 16 s on 16 vCPUs (AMD EPYC).", "Our DFT code, r²SCAN single point with band energies (5 atoms, 375 k-points, bands at 4 k-points): 3 s on 4 vCPUs (Intel Xeon 6975P-C).", "Our DFT code, r²SCAN DFPT Γ-point phonons, permittivity and Born charges with their ground state (5 atoms, 196 k-points, further k-points of its own for the field's response): 10 s on 4 vCPUs (AMD EPYC 9R45).", "pydefect, finite-size charge corrections, 16 runs: 2 to 4 s each on 4 vCPUs, summing to 42 s.", "Its runs, timed or not, include those on the perfect crystal, and the semilocal search for the defect's structures."]}}